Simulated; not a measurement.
{"molecule": "MoCp(OMe)2", "what": "How (cyclopentadienyl)dimethoxomolybdenum ionises, takes up an electron and breaks into ions, in the gas", "formula": "C7H11MoO2", "ligands": {"Cp": "cyclopentadienyl", "OMe": "methoxo"}, "about": "Each species is calculated as one molecule in vacuum, in its lowest form found. Molecules are chosen to fill series, and some have never been made.", "series": ["The ions of MCp(OMe)2, in the gas", "The ions of MoCpX2, in the gas", "The ions of MoCpₙ(OMe)2, in the gas", "The ions of MoCp₃₋ₙ(OMe)ₙ, in the gas", "The ions of MoCp(OMe)ₙ, in the gas", "Ions by the loss of Cp from MCp(OMe)2, in the gas", "Ions by the loss of Cp from MoCpX2, in the gas", "Ions by the loss of Cp from MoCp(OMe)ₙ, in the gas", "Ions by the loss of OMe from MCp(OMe)2, in the gas", "Ions by the loss of X from MoCpX2, in the gas", "Ions by the loss of OMe from MoCpₙ(OMe)2, in the gas", "Ions by the loss of OMe from MoCp₃₋ₙ(OMe)ₙ, in the gas"], "method": {"program": "PySCF 2.15.1, with density fitting. Our own code converges most of its orbitals, by direct minimisation, moves the atoms, and does some of its sums in a faster order.", "structures": "Relaxed in ωB97X-D3(BJ) and def2-TZVP (def2-SVP on C and H past 12 atoms), with core potentials beyond Kr, and with diffuse s and p functions for an anion. Differences of its forces gave the harmonic vibrations. Hirshfeld's charges and spins rest on spherical, spin-restricted Hartree–Fock atoms in their ground configurations, with fractional fillings.", "search": "A neutral's shapes, conformers and spins were searched with the learned potential OrbMol-v2, and then with DFT. Each ion was relaxed in its likely spins, first in def2-SVP, from the neutral's structure, from forms that the potential proposed and, with up to 8 atoms, from stretched and bent ones. It's the lowest form that any start reached, even if its bonds changed. Other isomers weren't searched for, and may lie lower.", "energies": "Differences of single points on those structures, with all electrons and scalar relativity (X2C), in x2c-TZVPPall with diffuse s, p and d functions (on H, x2c-TZVPall with a diffuse s). Each electronic state is the lowest found in ωB97X-D3(BJ), and the other methods start from it. Open shells are unrestricted, and so is a singlet where that was found to lower it. The main method is ωB97M-V, whose VV10 term is added after convergence, and B2GP-PLYP is a double hybrid. Each species has the spin that is lowest in ωB97M-V, unless all three other functionals put another lower. PBE0, and r²SCAN more so, tend to spread a hole or an extra electron too widely, which makes such ions too stable. An anion counts only if it holds its electron, in ωB97M-V and at its own structure, since the energy of one that doesn't depends on the basis.", "shared_terms": "Every method's value includes the same spin–orbit shift, from two-component X2C with Boettger's screening, in a split-valence basis, with 30% exact and 70% non-collinear Slater exchange, whose spin part is scaled where a transition metal's spin would otherwise change. In tests that scaling itself lowered a state by up to 0.14 eV (2% of an ionisation energy), and which states had it isn't recorded. The shift can also miss much of a degenerate level's lowering, which matters most in small radicals of heavy metals. Adiabatic values and thresholds are for 0 K, with the same unscaled zero-point energies. Vertical ones have none. An affinity is positive where the anion lies below the neutral.", "neutrals_whose_search_was_refined_in_PBE0-D3(BJ)_in_dft": ["Cp", "OCH3"]}, "checks_against_measurements": ["On 24 measured vertical ionisation energies of transition metals' compounds (d⁰ and d¹⁰ halides and oxides, metallocenes and two carbonyls), ωB97M-V is off by a mean of 0.22 eV (2.3%), which passes the limit of 5% that was set beforehand, as do its trends. It had no case like this one, so this counts as unchecked.", "On 23 measured adiabatic ionisation energies of transition metals' compounds (small oxides, carbonyls, Cp compounds and three monofluorides), ωB97M-V is off by a mean of 0.22 eV (2.9%), which passes the limit of 5% that was set beforehand, as do its trends. It had no case like this one, so this counts as unchecked.", "On 36 measured adiabatic electron affinities of transition metals' compounds (mostly oxides and carbonyls, with only two halides), ωB97M-V is off by a mean of 0.20 eV (9.8%), which passes the limit of 12% that was set beforehand, as do its trends. It had no case like this one, so this counts as unchecked.", "On 14 measured vertical detachment energies (two thirds of them of metal halides' closed-shell anions), ωB97M-V is off by a mean of 0.13 eV (2.7%), but that is too few to judge. It gave no value for 1 more. Its mean signed error is -2.0%, and its largest is 0.22 eV. Its differences between related molecules are 17% off, and 5 of the 5 that are clearly not zero have the right sign. The other methods' mean errors are PBE0-D3(BJ) 11.1% on 14, r²SCAN-D4 15.0% on 14, B2GP-PLYP-D3(BJ) 5.4% on 14, CCSD(T) 1.2% on 14.", "On 16 measured thresholds of dissociative ionisation (of halomethanes, three hydrides and three carbonyls), ωB97M-V is off by a mean of 0.25 eV (2.1%), which passes the limit of 3% that was set beforehand, as do its trends. It had no case like this one, so this counts as unchecked.", "Vertical affinities and the other thresholds have no check of their own."], "check_of_the_search": "120 of these molecules, of up to 25 atoms, were drawn at random and calculated again from other starts, with twice the search. Of 63 main-group ones, 59 kept their ionisation energies and adiabatic affinity within 0.05 eV (about 0.5% of an ionisation energy), and in 1 a value changed by over 0.2 eV or only one search found the ion. Of 57 with a transition metal, 54 kept their ionisation energies and adiabatic affinity within 0.05 eV (about 0.5% of an ionisation energy), and in none a value changed by over 0.2 eV or only one search found the ion.", "check_in_a_second_code": "Psi4 1.11 repeated ωB97M-V's single points for 56 small molecules drawn at random, from its own first guess and with no search for the electronic state. Of 99 adiabatic ionisation energies and affinities, 88 agree within 0.02 eV (about 0.2% of an ionisation energy, or 1% of an affinity), and 9 differ by over 0.1 eV. In 8 of those Psi4's total energies are the higher, as they would be if it stopped in a higher state. The median difference is 0.3 meV. ", "doubts": ["Some of these results are doubtful; see the notes after them."], "ionisation": {"vertical_ionisation_energy": {"eV": {"ωB97M-V": 6.17, "PBE0-D3(BJ)": 6.04, "r²SCAN-D4": 5.91, "B2GP-PLYP-D3(BJ)": 5.98}, "agreement": "They agree on its sign, and span 0.26 eV (4% of ωB97M-V's).", "of_which_eV": {"spin–orbit": -0.01}}, "adiabatic_ionisation_energy": {"eV": {"ωB97M-V": 5.75, "PBE0-D3(BJ)": 5.73, "r²SCAN-D4": 5.7, "B2GP-PLYP-D3(BJ)": 5.5}, "agreement": "They agree on its sign, and span 0.25 eV (4% of ωB97M-V's).", "of_which_eV": {"zero-point": 0.07, "spin–orbit": 0.0}}, "the_ion's_relaxation_from_the_neutral's_structure_in_ωB97M-V_eV": -0.5, "the_orbital_that_is_emptied_in_ωB97M-V": {"percent_on": {"Mo 4d": 71, "O 2p": 15, "C 2p": 9}, "rms_radius_Å": 1.5, "note": "One of the two states is a broken-symmetry singlet, which can make this orbital too local.", "without_that_electron_it_is_a": "singlet"}}, "attachment": {"adiabatic_electron_affinity": {"eV": {"ωB97M-V": 0.74, "PBE0-D3(BJ)": 0.74, "r²SCAN-D4": 0.75, "B2GP-PLYP-D3(BJ)": 0.74}, "agreement": "They agree on its sign, and span 0.01 eV (1% of ωB97M-V's).", "of_which_eV": {"zero-point": 0.11, "spin–orbit": 0.0}}, "anion's_vertical_detachment_energy": {"eV": {"ωB97M-V": 1.08, "PBE0-D3(BJ)": 0.96, "r²SCAN-D4": 0.95, "B2GP-PLYP-D3(BJ)": 1.11}, "agreement": "They agree on its sign, and span 0.16 eV (15% of ωB97M-V's).", "of_which_eV": {"spin–orbit": 0.0}}, "the_extra_electron's_orbital_in_the_relaxed_anion_in_ωB97M-V": {"percent_on": {"Mo 4d": 70, "C 2p": 14, "Mo 5s": 11}, "rms_radius_Å": 1.7, "without_that_electron_it_is_a": "quartet"}, "notes": ["At the neutral's structure, MoCp(OMe)2⁻ isn't bound in these calculations, so no vertical affinity is given."]}, "breaking": {"a_threshold_is": "The least energy that an electron has to bring, for two parts at rest in their lowest forms. An ion can appear later than that, since no barrier or rate of breaking is calculated, and attachment happens only at the molecule's resonances, which aren't calculated either. A negative threshold means that the step gives out energy. To break a bond into neutrals or an ion pair, an electron usually has to excite the molecule first, which can take several eV more than the energy given. Only the breaks that are listed were calculated, and another, such as one within a ligand or the loss of H2 or HX, may need less.", "breaks": [{"parts": [{"species": "Mo(OMe)2", "name": "dimethoxomolybdenum", "spins": {"Mo(OMe)2": "triplet"}, "notes": ["Its ions weren't calculated here."]}, {"species": "Cp", "name": "cyclopentadienyl radical", "spins": {"Cp": "doublet", "Cp⁺": "triplet", "Cp⁻": "singlet"}, "in_ωB97M-V_eV": {"adiabatic ionisation energy": 8.32, "adiabatic electron affinity": 1.78}}], "thresholds": [{"bond dissociation energy at 0 K": "MoCp(OMe)2 → Mo(OMe)2 + Cp", "eV": {"ωB97M-V": 3.64, "PBE0-D3(BJ)": 3.79, "r²SCAN-D4": 3.81, "B2GP-PLYP-D3(BJ)": 3.72}, "agreement": "They agree on its sign, and span 0.17 eV (5% of ωB97M-V's).", "of_which_eV": {"zero-point": -0.16, "spin–orbit": -0.01}}, {"dissociative ionisation": "e⁻ + MoCp(OMe)2 → Mo(OMe)2 + Cp⁺ + 2 e⁻", "eV": {"ωB97M-V": 11.95, "PBE0-D3(BJ)": 12.03, "r²SCAN-D4": 12.01, "B2GP-PLYP-D3(BJ)": 11.9}, "agreement": "They agree on its sign, and span 0.13 eV (1% of ωB97M-V's).", "of_which_eV": {"zero-point": -0.08, "spin–orbit": -0.01}, "dissociation_energy_of_MoCp(OMe)2⁺_into_these_in_ωB97M-V_eV": 6.2}, {"dissociative attachment": "e⁻ + MoCp(OMe)2 → Mo(OMe)2 + Cp⁻", "eV": {"ωB97M-V": 1.85, "PBE0-D3(BJ)": 2.06, "r²SCAN-D4": 2.12, "B2GP-PLYP-D3(BJ)": 1.88}, "agreement": "They agree on its sign, and span 0.27 eV (15% of ωB97M-V's).", "of_which_eV": {"zero-point": -0.16, "spin–orbit": -0.01}, "dissociation_energy_of_MoCp(OMe)2⁻_into_these_in_ωB97M-V_eV": 2.59}]}, {"parts": [{"species": "MoCp(OMe)", "name": "(cyclopentadienyl)(methoxo)molybdenum", "spins": {"MoCp(OMe)": "triplet", "MoCp(OMe)⁺": "quartet", "MoCp(OMe)⁻": "doublet"}, "in_ωB97M-V_eV": {"adiabatic ionisation energy": 6.01, "adiabatic electron affinity": 0.41}}, {"species": "OCH3", "name": "methoxy radical", "spins": {"OCH3": "doublet", "OCH3⁺": "singlet", "OCH3⁻": "singlet"}, "in_ωB97M-V_eV": {"adiabatic ionisation energy, to OCH3⁺ (rearranged)": 7.17, "adiabatic electron affinity": 1.46}, "notes": ["OCH3⁺ has 1 stretched or broken C–H bond (1.89 Å) and 1 new O–H contact at a bonding distance (0.98 Å).", "In the search's def2-SVP, the lowest form with the neutral's bonds is a triplet 3.5 eV higher, which may not be a minimum."]}], "thresholds": [{"bond dissociation energy at 0 K": "MoCp(OMe)2 → MoCp(OMe) + OCH3", "eV": {"ωB97M-V": 3.26, "PBE0-D3(BJ)": 3.05, "r²SCAN-D4": 3.19, "B2GP-PLYP-D3(BJ)": 3.23}, "agreement": "They agree on its sign, and span 0.21 eV (6% of ωB97M-V's).", "of_which_eV": {"zero-point": -0.17, "spin–orbit": 0.0}}, {"dissociative ionisation": "e⁻ + MoCp(OMe)2 → MoCp(OMe)⁺ + OCH3 + 2 e⁻", "eV": {"ωB97M-V": 9.27, "PBE0-D3(BJ)": 8.93, "r²SCAN-D4": 9.04, "B2GP-PLYP-D3(BJ)": 9.17}, "agreement": "They agree on its sign, and span 0.34 eV (4% of ωB97M-V's).", "of_which_eV": {"zero-point": -0.1, "spin–orbit": 0.0}, "dissociation_energy_of_MoCp(OMe)2⁺_into_these_in_ωB97M-V_eV": 3.51}, {"dissociative ionisation": "e⁻ + MoCp(OMe)2 → MoCp(OMe) + OCH3⁺ (rearranged) + 2 e⁻", "eV": {"ωB97M-V": 10.44, "PBE0-D3(BJ)": 10.41, "r²SCAN-D4": 10.63, "B2GP-PLYP-D3(BJ)": 10.4}, "agreement": "They agree on its sign, and span 0.23 eV (2% of ωB97M-V's).", "of_which_eV": {"zero-point": -0.06, "spin–orbit": 0.0}, "dissociation_energy_of_MoCp(OMe)2⁺_into_these_in_ωB97M-V_eV": 4.68}, {"dissociative attachment": "e⁻ + MoCp(OMe)2 → MoCp(OMe)⁻ + OCH3", "eV": {"ωB97M-V": 2.86, "PBE0-D3(BJ)": 2.75, "r²SCAN-D4": 2.83, "B2GP-PLYP-D3(BJ)": 3.14}, "agreement": "They agree on its sign, and span 0.39 eV (14% of ωB97M-V's).", "of_which_eV": {"zero-point": -0.23, "spin–orbit": 0.0}, "dissociation_energy_of_MoCp(OMe)2⁻_into_these_in_ωB97M-V_eV": 3.59}, {"dissociative attachment": "e⁻ + MoCp(OMe)2 → MoCp(OMe) + OCH3⁻", "eV": {"ωB97M-V": 1.8, "PBE0-D3(BJ)": 1.67, "r²SCAN-D4": 1.8, "B2GP-PLYP-D3(BJ)": 1.73}, "agreement": "They agree on its sign, and span 0.13 eV (7% of ωB97M-V's).", "of_which_eV": {"zero-point": -0.2, "spin–orbit": 0.0}, "dissociation_energy_of_MoCp(OMe)2⁻_into_these_in_ωB97M-V_eV": 2.54}, {"ion pair": "e⁻ + MoCp(OMe)2 → MoCp(OMe)⁺ + OCH3⁻ + e⁻", "eV": {"ωB97M-V": 7.81, "PBE0-D3(BJ)": 7.55, "r²SCAN-D4": 7.65, "B2GP-PLYP-D3(BJ)": 7.67}, "agreement": "They agree on its sign, and span 0.26 eV (3% of ωB97M-V's).", "of_which_eV": {"zero-point": -0.13, "spin–orbit": 0.0}}]}], "notes": ["Some or all of the channels that give an ion of Mo(OMe)2 are missing here, and they may need much less than those given."]}, "structures": [{"species": "MoCp(OMe)2", "spin": "doublet", "⟨S²⟩_in_ωB97M-V": 0.76, "spins_relaxed": ["doublet", "quartet"], "electronic_energies_of_other_low_spins_over_this_one_eV": {"quartet": {"ωB97M-V": 0.17, "PBE0-D3(BJ)": 0.05, "r²SCAN-D4": 0.05, "B2GP-PLYP-D3(BJ)": 0.18}}, "starts_relaxed": {"by the learned potential": 66, "by DFT": 4}, "in_ωB97X-D3(BJ)": {"parts": [{"part": "Mo", "count": 1, "Hirshfeld_charge_e": 0.51, "Hirshfeld_spin": 0.73}, {"part": "Cp", "count": 1, "distances_Å": {"Mo–C": [2.264, 2.269, 2.294, 2.298, 2.303]}, "Hirshfeld_charge_e": -0.09, "Hirshfeld_spin": 0.11}, {"part": "OMe", "count": 2, "distances_Å": {"Mo–O": 1.884}, "Hirshfeld_charge_e": -0.22, "Hirshfeld_spin": 0.08}], "angles_degrees": {"Cp–Mo–O": [122, 125], "O–Mo–O": [112]}, "zero_point_energy_eV": 4.585, "atoms_Å": "Mo 0.000 0.000 0.000; C 0.132 -2.124 -0.787; C 1.444 -1.550 -0.799; C 1.468 -0.457 -1.708; C 0.163 -0.330 -2.273; C -0.635 -1.372 -1.726; H -0.184 -3.015 -0.247; H 2.278 -1.882 -0.180; H 2.318 0.189 -1.923; H -0.149 0.406 -3.013; H -1.698 -1.516 -1.925; C -3.034 -0.257 0.500; O -1.800 0.395 0.393; H -2.908 -1.334 0.713; H -3.621 0.189 1.322; H -3.617 -0.148 -0.433; C 2.441 0.532 1.856; O 1.175 0.702 1.287; H 2.598 -0.512 2.183; H 3.237 0.798 1.136; H 2.544 1.187 2.739"}}, {"species": "MoCp(OMe)2⁺", "spin": "singlet", "spins_relaxed": ["singlet", "triplet"], "electronic_energies_of_other_low_spins_over_this_one_eV": {"triplet": {"ωB97M-V": 0.36, "PBE0-D3(BJ)": 0.15, "r²SCAN-D4": 0.11, "B2GP-PLYP-D3(BJ)": 0.4}}, "starts_relaxed": {"by the learned potential": 60, "by DFT": 4}, "in_ωB97X-D3(BJ)": {"parts": [{"part": "Mo", "count": 1, "Hirshfeld_charge_e": 0.72}, {"part": "Cp", "count": 1, "distances_Å": {"Mo–C": [2.257, 2.278, 2.279, 2.339, 2.34]}, "Hirshfeld_charge_e": 0.26}, {"part": "OMe", "count": 2, "distances_Å": {"Mo–O": 1.791}, "Hirshfeld_charge_e": 0.01}], "angles_degrees": {"Cp–Mo–O": [117, 122], "O–Mo–O": [121]}, "zero_point_energy_eV": 4.656, "atoms_Å": "Mo 0.000 0.000 0.000; C 0.288 -1.927 -1.180; C 1.579 -1.323 -1.109; C 1.532 -0.076 -1.766; C 0.211 0.129 -2.266; C -0.541 -1.037 -1.930; H 0.015 -2.908 -0.794; H 2.437 -1.738 -0.578; H 2.348 0.645 -1.836; H -0.130 0.985 -2.847; H -1.592 -1.203 -2.169; C -3.152 0.039 0.244; O -1.740 0.157 0.395; H -3.450 -0.989 0.494; H -3.633 0.747 0.933; H -3.428 0.279 -0.793; C 2.594 0.878 1.541; O 1.257 0.622 1.122; H 2.766 0.351 2.490; H 3.302 0.523 0.777; H 2.709 1.961 1.691"}}, {"species": "MoCp(OMe)2⁻", "spin": "triplet", "⟨S²⟩_in_ωB97M-V": 2.01, "spins_relaxed": ["singlet", "triplet", "quintet"], "electronic_energies_of_other_low_spins_over_this_one_eV": {"singlet": {"ωB97M-V": 0.15, "PBE0-D3(BJ)": 0.19, "r²SCAN-D4": 0.2, "B2GP-PLYP-D3(BJ)": 0.05}}, "starts_relaxed": {"by the learned potential": 90, "by DFT": 7}, "in_ωB97X-D3(BJ)": {"parts": [{"part": "Mo", "count": 1, "Hirshfeld_charge_e": 0.4, "Hirshfeld_spin": 1.55}, {"part": "Cp", "count": 1, "distances_Å": {"Mo–C": [2.233, 2.234, 2.247, 2.321, 2.326]}, "Hirshfeld_charge_e": -0.55, "Hirshfeld_spin": 0.24}, {"part": "OMe", "count": 1, "distances_Å": {"Mo–O": 2.006}, "Hirshfeld_charge_e": -0.45, "Hirshfeld_spin": 0.11}, {"part": "OMe", "count": 1, "distances_Å": {"Mo–O": 2.011}, "Hirshfeld_charge_e": -0.4, "Hirshfeld_spin": 0.1}], "angles_degrees": {"Cp–Mo–O": [134, 138], "O–Mo–O": [88]}, "zero_point_energy_eV": 4.472, "atoms_Å": "Mo 0.000 0.000 0.000; C 2.091 -0.757 0.320; C 1.520 -1.628 -0.671; C 0.401 -2.283 -0.112; C 0.231 -1.838 1.247; C 1.328 -0.941 1.530; H 3.014 -0.188 0.210; H 1.849 -1.704 -1.708; H -0.279 -2.947 -0.649; H -0.482 -2.243 1.965; H 1.522 -0.452 2.487; C -1.930 1.553 -1.860; O -1.136 0.448 -1.592; H -1.912 2.295 -1.037; H -1.601 2.074 -2.789; H -2.993 1.259 -2.023; C -0.158 2.190 2.060; O -0.574 1.746 0.816; H 0.948 2.297 2.136; H -0.591 3.190 2.291; H -0.466 1.511 2.888"}}], "notes_on_the_results": {"doubts": ["The methods disagree on the spin of Mo(OMe)2: the quintet is lower in PBE0-D3(BJ) and r²SCAN-D4, by up to 0.38 eV. The relaxed Mo(OMe)2 is taken as the triplet in every method.", "In the reference determinant of B2GP-PLYP-D3(BJ), MoCp(OMe)⁻ is a mixture of spins (⟨S²⟩ is 1.50, against 0.75 for a pure doublet), which makes B2GP-PLYP-D3(BJ) less sure.", "In B2GP-PLYP-D3(BJ), MoCp(OMe)⁻ slid away from the electronic state that it started in.", "In ωB97M-V, MoCp(OMe)2⁺ at the neutral's structure is a mixture of spins (⟨S²⟩ is 0.44, against 0.00 for a pure singlet), and no energy is corrected for that."]}, "run_times": ["search over shapes, conformers and spins, with the learned potential OrbMol-v2, 3 runs (11 to 21 atoms): 42 to 207 s each on 4 vCPUs (AMD EPYC, Intel Xeon).", "ωB97X-D3(BJ) relaxations of a neutral species, with its vibrations, and its single points in four functionals and with spin–orbit coupling, and its ions at that structure, its Hartree–Fock orbitals and its dipole in small fields, in PySCF (21 atoms): 2,191 s on 16 vCPUs (AMD EPYC).", "search over the ions' shapes, conformers and spins, with the learned potential OrbMol-v2, 4 runs (5 to 21 atoms): 28 to 465 s each on 4 vCPUs (AMD EPYC).", "ωB97X-D3(BJ) relaxations of a cation, with its vibrations, and its single points in four functionals and with spin–orbit coupling, in PySCF (21 atoms): 2,244 s on 16 vCPUs (AMD EPYC).", "ωB97X-D3(BJ) relaxations of an anion, with its vibrations, and its single points in four functionals and with spin–orbit coupling, in PySCF (21 atoms): 2,386 s on 16 vCPUs (AMD EPYC).", "ωB97X-D3(BJ) relaxations of a neutral species, with its vibrations, and its single points in four functionals and with spin–orbit coupling, in PySCF (11 atoms): 851 s on 8 vCPUs (Intel Xeon).", "ωB97X-D3(BJ) relaxations of a neutral species, with its vibrations, and its single points in four functionals and with spin–orbit coupling, and its ions at that structure, its Hartree–Fock orbitals and its dipole in small fields, in PySCF, 2 runs (5 to 10 atoms): 64 to 519 s each on 4 vCPUs (AMD EPYC).", "ωB97X-D3(BJ) relaxations of a cation, with its vibrations, and its single points in four functionals and with spin–orbit coupling, in PySCF, 2 runs (5 to 10 atoms): 71 to 537 s each on 4 vCPUs (AMD EPYC).", "ωB97X-D3(BJ) relaxations of an anion, with its vibrations, and its single points in four functionals and with spin–orbit coupling, in PySCF, 2 runs (5 to 10 atoms): 70 to 441 s each on 4 vCPUs (AMD EPYC).", "ωB97X-D3(BJ) relaxations of a neutral species, with its vibrations, and its single points in four functionals and with spin–orbit coupling, and its ions at that structure, its Hartree–Fock orbitals and its dipole in small fields, in PySCF (16 atoms): 2,303 s on 8 vCPUs (AMD EPYC).", "ωB97X-D3(BJ) relaxations of a cation, with its vibrations, and its single points in four functionals and with spin–orbit coupling, in PySCF (16 atoms): 2,054 s on 8 vCPUs (AMD EPYC).", "ωB97X-D3(BJ) relaxations of an anion, with its vibrations, and its single points in four functionals and with spin–orbit coupling, in PySCF (16 atoms): 2,352 s on 8 vCPUs (AMD EPYC).", "a repeat of two charges' ωB97M-V single points, for the orbital between them, in PySCF (21 atoms): 198 s on 16 vCPUs (AMD EPYC)."]}